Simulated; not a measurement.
{"formula": "MnAgAuGa", "space_group": "P-4m2", "property": "relaxed structure and formation energy", "method": {"name": "r²SCAN", "program": "our DFT code", "known_error": "On magnetic metals in our tests, it missed measured formation enthalpies by 0.08 eV per atom and volumes by 2% on average. Its competing phases and elements may have used any of our builds. Put on one zero, their energies agreed within 0.13 meV per atom in nine of ten, but about one magnetic run in fifty ended in another state."}, "notes": ["A learned potential took the relaxation's first steps, and DFT finished it. No distortion of lower symmetry was looked for, except any that an order of spins or orbitals brings, so the crystal may be unstable against one.", "The values with spin–orbit coupling rest on a further run, with no atom moved and the spins started along c. All the others leave it out. In our tests on six compounds, our DFT code and VASP differed by 0.01 eV per atom on average in the coupling's effect on the formation energy.", "The hull is built from a list of measured and predicted phases of these elements, in the same method. Most of those were relaxed by a learned potential and then loosely by DFT, which in a few left the potential's cell as it was.", "In our tests the cohesive energies of 22 transition metals missed by 0.4 eV per atom on average, and a compound carries its elements' errors in proportion.", "The states at the Fermi level are averaged over about 0.1 eV.", "A label such as Ag1 counts that element's sites, in the structure's order.", "Our list of phases has no other structure of this formula, so none was compared.", "r²SCAN can give a metal moments that are too large, or that the real one lacks, and can choose the wrong order."], "caution": "Some of these results are doubtful; see the notes after them.", "values": {"formation_energy_eV_per_atom": -0.133, "energy_above_hull_meV_per_atom": 81, "cohesive_energy_eV_per_atom": 3.22, "band_gap_eV": 0.0, "states_at_fermi_level_per_eV_per_atom": 0.25, "unenhanced_sommerfeld_coefficient_mJ_per_K2_per_mol_of_atoms": 0.58, "density_g_per_cm3": 10.91, "volume_Å3_per_atom": 16.34, "magnetic_order": "antiferromagnetic", "kind_of_order_is_decided_in_this_method": false, "net_moment_μB_per_formula_unit": 0.0, "formation_energy_with_spin_orbit_eV_per_atom": -0.144, "band_gap_with_spin_orbit_eV": 0.0, "states_at_fermi_level_with_spin_orbit_per_eV_per_atom": 0.24, "dimensions_of_bonding": 3, "is_polar": false, "nearest_neighbours_Å": {"Mn–Ag": 2.76, "Mn–Au": 2.76, "Ag–Ga": 2.77, "Au–Ga": 2.77}, "neighbours": {"Mn": "4 Ag (2 at 2.76 and 2 at 2.79 Å), 4 Au (2 at 2.76 and 2 at 2.79 Å) and 2 Ga at 2.98 and 3.00 Å", "Ag1": "4 Mn at 2.76 Å, 4 Ga at 2.78 Å and 2 Au at 2.99 Å", "Ag2": "4 Ga at 2.77 Å, 4 Mn at 2.79 Å and 2 Au at 2.99 Å", "Au1": "4 Mn at 2.76 Å, 4 Ga at 2.78 Å and 2 Ag at 2.99 Å", "Au2": "4 Ga at 2.77 Å, 4 Mn at 2.79 Å and 2 Ag at 2.99 Å", "Ga": "4 Ag (2 at 2.77 and 2 at 2.78 Å), 4 Au (2 at 2.77 and 2 at 2.78 Å) and 2 Mn at 2.98 and 3.00 Å"}, "lowest_mixture_of_other_formulas": [{"formula": "AuGa2", "space_group": "Fm-3m", "share_of_atoms": 0.375, "formation_energy_eV_per_atom": -0.225, "structure_is_from": "the Materials Project"}, {"formula": "Mn2Au", "space_group": "I4/mmm", "share_of_atoms": 0.375, "formation_energy_eV_per_atom": -0.344, "structure_is_from": "the Materials Project"}, {"formula": "Ag", "share_of_atoms": 0.25}], "energy_above_that_mixture_meV_per_atom": 81}, "structure": {"cell": {"a": 4.677, "c": 5.977}, "sites": [["Mn", "2g", 0, 0.5, 0.2465], ["Ag", "1a", 0, 0, 0], ["Ag", "1c", 0.5, 0.5, 0.5], ["Au", "1b", 0.5, 0.5, 0], ["Au", "1d", 0, 0, 0.5], ["Ga", "2g", 0, 0.5, 0.748]], "relaxed_in": "r²SCAN", "before_relaxation": {"source": "a calculated one from the Alexandria database", "space_group": "F-43m", "cell": {"a": 6.431}, "sites": [["Mn", "4a", 0, 0, 0], ["Ag", "4c", 0.25, 0.25, 0.25], ["Au", "4d", 0.75, 0.75, 0.75], ["Ga", "4b", 0.5, 0.5, 0.5]]}}, "notes_on_the_results": {"notes": ["The crystal's structure is within 0.1 Å of space group I-4m2.", "The crystal's relaxation began in space group F-43m with 4 atoms in the primitive cell, and didn't keep that symmetry.", "The formation energy is relative to antiferromagnetic δ-Mn (lower in r²SCAN than its usual form), fcc Ag, fcc Au and α-Ga.", "The magnetic order is undecided, since the lowest states are too close to rank with confidence.", "Against the structure on which the magnetic orders were first compared, the lowest one's relaxation strains the crystal by up to 6.7%."]}, "run_times": {"relaxation_and_ground_state": ["The learned potential PET-OMat, first guess at the structure, which DFT may not use (4 atoms): 8 s on 4 vCPUs (Intel Xeon).", "Our DFT code, r²SCAN single point, 5 runs (spin-polarised): from 6 s (4 atoms, 5×5×5 k-mesh) to 36 s (8 atoms, 432 k-points, light settings) on 4 vCPUs (Intel Xeon), summing to 95 s.", "Our DFT code, r²SCAN single point, 7 runs (spin-polarised): from 20 s (16 atoms, 216 k-points, light settings) to 88 s (16 atoms, 864 k-points) on 16 vCPUs, summing to 3.8 min.", "Our DFT code, r²SCAN relaxation (4 atoms, 8×8×8 k-mesh, spin-polarised, 4 steps): 12 s on 4 vCPUs (Intel Xeon).", "Our DFT code, r²SCAN relaxation, 8 runs (spin-polarised): from 6 s (4 atoms, 15×15×15 k-mesh, 4 steps) to 75 s (16 atoms, 144 k-points, 7 steps) on 16 vCPUs, summing to 4.1 min.", "Our DFT code, r²SCAN single point with band energies (16 atoms, 864 k-points, bands at 101 k-points, spin-polarised): 1.8 min on 16 vCPUs (Intel Xeon).", "Our DFT code, r²SCAN single point with density of states (16 atoms, 72 k-points, 576-point k-mesh for the density of states, spin-polarised): 22 s on 16 vCPUs (AMD EPYC).", "Our DFT code, r²SCAN+SOC single point with density of states (16 atoms, 72 k-points, 576-point k-mesh for the density of states): 91 s on 16 vCPUs (Intel Xeon).", "Together these used 3.2 vCPU-hours."]}}